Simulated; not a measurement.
{"title": "CH₃F breaking its C–F bond, on bare Mo(110)", "sort": "an etchant's dissociation", "process": "chemical etching, by neutral molecules or atoms in a vacuum, with no ions, light or solvent", "equation": "the surface + CH₃F(g) → CH₃ (on 3 Mo) + F (on 3 Mo)", "notation": "A star marks an atom that is bound to the rest of the solid, a dot a dangling bond, and (g) one molecule or atom in the gas.", "surface": "bare Mo(110).", "molecules": ["CH₃F, fluoromethane"], "series": [{"series": "A molecule breaks one of its bonds on a bare surface (the surface: bare Mo(110))", "what_changes": "the etchant", "here": "CH₃F"}, {"series": "A molecule breaks one of its bonds on a bare surface (the etchant: CH₃F)", "what_changes": "the surface and its site", "here": "bare Mo(110)"}], "method": {"slab": "The slab was cut from the bulk crystal, with 4 atomic layers. The lowest 2 are held at the bulk's places. For this record DFT relaxed all but the 32 held atoms of the slab's 64 (Mo₆₄), in a periodic cell of 10.89 by 10.89 Å at 109° (1.12 nm²) that is 22.5 Å high.", "dft": "Plane-wave PAW DFT, with a cutoff of 570 eV (around which the plane waves fade out), a 3×3 mesh of k-points centred on Γ, Gaussian smearing of 0.2 eV and a dipole correction. Each gas is one molecule in a box, at the same cutoff. Structures were converged on r²SCAN+rVV10's own forces, to 0.03 eV/Å unless a doubt says otherwise, by our optimiser, in which a learned potential only chooses the next point. Each energy is then a single point with a search for lower electronic states, magnetic ones included. The values in rev-vdW-DF2 and RPBE are such single points on r²SCAN+rVV10's structures, and not those methods' own minima or saddles. RPBE has no dispersion term, so can put a state that dispersion binds, as it does a large adsorbed molecule, far too high.", "search": "Paths were searched with the potential PET-MAD (PET-MAD-S 1.6, learned from r²SCAN without spin), with D3(BJ) added. From 3 choices of reacting atoms it relaxed 112 poses with the bonds half made, tried to climb from 21 of them to saddles, and drove the bonds from 10 other starts, and found 14 paths, repeats included. The choices were of these sorts: with only F drawn to Mo; with F drawn to Mo and C to Mo. 3 of the lowest paths were then tried in DFT. The record gives one that runs downhill from the gas if there is one, and otherwise the lowest, preferring those without side reactions. Each saddle has a negative curvature in DFT, and was followed down on both sides. A lower path, or another reaction altogether, may exist. Any barrier between the gas and the path's start wasn't searched for in DFT. Beside those counts, a second search from 40 new starts, with another learned potential, offered DFT no further path. The lowest product was sought from poses of the whole gas, and then by 404 relaxations in another learned potential, with the fragments set down at random sites or as in like cases' products. DFT relaxed 4 of the forms that those searches gave. The times that are listed leave out those searches' runs on the potentials.", "zero_point_terms": "They are harmonic, from the vibrations of 7 atoms at and around the reacting bonds, with all the others held.", "warnings": "The optimiser's points go through the program's interface for dynamics, which can warn of a trajectory's energy whenever the search jumps to an unrelated structure. A real change of electronic state at a given structure shows against its single point, and is then listed as a doubt."}, "known_errors": ["This sort of step hasn't been checked against measurements. Where 17 saddles from the same search were set against experiments, mostly for small molecules on silicon and metals, r²SCAN+rVV10's energy from the gas was off by 0.38 eV on average (70% of their mean size), and too low in 16. In a related check of 14 measured bonds of H, O, Cl and I atoms to metals, r²SCAN+rVV10 overbound by a mean 12% (28% in the four with a halogen), where RPBE erred by 5%.", "In a random 44 steps with a whole barrier, a harder search from another seed moved that by a mean 0.04 eV (3%), and lowered no highest saddle by over 0.05 eV, but in two it found only a barrier 0.3 or 0.5 eV (5 or 48%) higher. Of eight with a partial or stray path, it lowered one by 1.05 eV (75% of those barriers' mean). Of 11 with no barrier, it gave a saddle in one. ", "Energies are electronic ones, extrapolated to no smearing, with no zero-point, thermal or entropy terms and no spin–orbit coupling. They hold for this slab and coverage, and the slab's size wasn't varied for this case."], "doubts": ["Some of these results are doubtful; see the notes after them."], "reacting_bonds": {"mechanism_searched": "One C–F bond parts. The halves were drawn towards open atoms of the surface, but are free to end anywhere, or to part further.", "site_and_mechanism": "with F drawn to Mo and C to Mo", "bonds_to_break": ["F69–C65"], "pairs_that_the_search_drew_together": ["Mo49–F69", "Mo50–C65"]}, "outcome": "One saddle was found on the path. The lowest product found with no other bond of the gas parted is another form of CH₃ (on 3 Mo) + F (on 3 Mo).", "values": [{"quantity": "barrier", "definition": "The energy of the saddle less that of the path's start.", "eV": {"r²SCAN+rVV10": 0.86, "rev-vdW-DF2": 0.76, "RPBE": 1.01}, "agreement": "The slab's 2 methods with dispersion span 0.10 eV, or 12% of r²SCAN+rVV10's value.", "zero_point_term_to_add_eV": {"r²SCAN+rVV10": -0.17}}, {"quantity": "saddle's energy from the gas", "definition": "The energy of the saddle less that of the reactants apart. It's negative where the saddle lies below the gas's level.", "eV": {"r²SCAN+rVV10": 0.41, "rev-vdW-DF2": 0.43, "RPBE": 1.11}, "agreement": "The slab's 2 methods with dispersion agree on the sign, and span 0.02 eV, or 5% of r²SCAN+rVV10's value. RPBE, without dispersion, has the same sign as r²SCAN+rVV10.", "zero_point_term_to_add_eV": {"r²SCAN+rVV10": -0.13}}, {"quantity": "reverse barrier", "definition": "The energy of the saddle less that of the path's end.", "eV": {"r²SCAN+rVV10": 3.34, "rev-vdW-DF2": 3.0, "RPBE": 2.87}, "agreement": "The slab's 2 methods with dispersion span 0.34 eV, or 10% of r²SCAN+rVV10's value.", "zero_point_term_to_add_eV": {"r²SCAN+rVV10": -0.03}}, {"quantity": "largest rise", "definition": "Each method's own largest rise from one state to a later one, between the reactants and the products, among the states that it calculated. In r²SCAN+rVV10 it's from the path's start to the saddle.", "eV": {"r²SCAN+rVV10": 0.86, "rev-vdW-DF2": 0.76, "RPBE": 1.11}, "agreement": "The slab's 2 methods with dispersion span 0.10 eV, or 12% of r²SCAN+rVV10's value.", "zero_point_term_to_add_eV": {"r²SCAN+rVV10": -0.17}}, {"quantity": "adsorption energy", "definition": "The energy of the path's start less that of the reactants apart. It's negative where the gas binds, before it reacts. Only places near the reacting sites were searched.", "eV": {"r²SCAN+rVV10": -0.46, "rev-vdW-DF2": -0.33, "RPBE": 0.1}, "agreement": "The slab's 2 methods with dispersion agree on the sign, and span 0.13 eV, or 28% of r²SCAN+rVV10's value. RPBE, without dispersion, has the opposite sign to r²SCAN+rVV10.", "zero_point_term_to_add_eV": {"r²SCAN+rVV10": 0.04}}, {"quantity": "reaction energy", "definition": "The energy of the path's end less that of the reactants apart. It's negative where the step releases energy. The product is the minimum in which this path ends, and may not be the lowest.", "eV": {"r²SCAN+rVV10": -2.93, "rev-vdW-DF2": -2.57, "RPBE": -1.76}, "agreement": "The slab's 2 methods with dispersion agree on the sign, and span 0.36 eV, or 12% of r²SCAN+rVV10's value. RPBE, without dispersion, has the same sign as r²SCAN+rVV10.", "zero_point_term_to_add_eV": {"r²SCAN+rVV10": -0.1}}, {"quantity": "reaction energy to the lowest product found", "definition": "The energy of the same bond's splitting, to the lowest product of a separate search over sites and conformers, which a learned potential proposed and DFT relaxed. No path to that product was calculated. This case's series take this value. In it C65 is bonded to H66, H67, H68, Mo51, Mo63 and Mo52; F69 is bonded to Mo49, Mo61 and Mo50.", "eV": {"r²SCAN+rVV10": -3.06, "rev-vdW-DF2": -2.7, "RPBE": -1.88}, "agreement": "The slab's 2 methods with dispersion agree on the sign, and span 0.36 eV, or 12% of r²SCAN+rVV10's value. RPBE, without dispersion, has the same sign as r²SCAN+rVV10."}], "rate_constants": {"about": "log₁₀ of rates in s⁻¹ over one saddle at one site, by harmonic transition-state theory. Each takes its method's energies, and r²SCAN+rVV10's quantum vibrations of the atoms that the zero-point terms cover, with those under 50 cm⁻¹ raised to that. The spread is that of the methods with dispersion. It isn't the whole error, since tunnelling, other paths, anharmonic motion and the other atoms' entropy are left out. None is given where a barrier is too low for the theory, or from a molecule that the method binds by under 3kT. They haven't been checked against measurements, and aren't rates of growth or etching.", "tables": [{"of": "From the gas over the saddle. It's for a free site and an ideal gas at 1 Torr, and holds while adsorbed molecules mostly desorb again. None is given where they would mostly fill the site.", "rates": [{"celsius": 25, "log10_per_second": {"r²SCAN+rVV10": -3.0, "rev-vdW-DF2": -3.3, "RPBE": -14.8}, "spread_in_decades": 0.3}, {"celsius": 250, "log10_per_second": {"r²SCAN+rVV10": -0.6, "rev-vdW-DF2": -0.8, "RPBE": -7.4}, "spread_in_decades": 0.2}, {"celsius": 600, "log10_per_second": {"r²SCAN+rVV10": 0.9, "rev-vdW-DF2": 0.8, "RPBE": -3.1}, "spread_in_decades": 0.1}]}, {"of": "From the path's start over the saddle. The molecule can desorb instead, so this doesn't rank gases by how readily they react.", "rates": [{"celsius": 25, "log10_per_second": {"r²SCAN+rVV10": 0.2, "rev-vdW-DF2": 2.0, "RPBE": null}, "spread_in_decades": 1.8}, {"celsius": 250, "log10_per_second": {"r²SCAN+rVV10": 5.4, "rev-vdW-DF2": 6.4, "RPBE": null}, "spread_in_decades": 1.0}, {"celsius": 600, "log10_per_second": {"r²SCAN+rVV10": 8.3, "rev-vdW-DF2": 8.9, "RPBE": null}, "spread_in_decades": 0.6}]}, {"of": "Backwards from the path's end over the saddle.", "rates": [{"celsius": 25, "log10_per_second": {"r²SCAN+rVV10": -42.7, "rev-vdW-DF2": -37.0, "RPBE": -34.8}, "spread_in_decades": 5.7}, {"celsius": 250, "log10_per_second": {"r²SCAN+rVV10": -18.4, "rev-vdW-DF2": -15.2, "RPBE": -13.9}, "spread_in_decades": 3.2}, {"celsius": 600, "log10_per_second": {"r²SCAN+rVV10": -5.5, "rev-vdW-DF2": -3.6, "RPBE": -2.8}, "spread_in_decades": 1.9}]}]}, "notes": ["rev-vdW-DF2's values are less sure, since the program warned of the path's start (density in vacuum).", "RPBE's values are less sure, since the program warned of the path's start (density in vacuum)."], "states": {"about": "All of these are r²SCAN+rVV10's, unless a key names another method. An atom's number is its place in the cell, and a bonded neighbour is any atom within about 1.3 times the sum of the covalent radii, which at a saddle can be a mere contact. Energies count from the surface before the step, with any arriving gas far away. An imaginary wavenumber is from DFT's curvature along a direction that the optimiser's model gave, so its size is a lower limit. Stiff vibrations are the harmonic ones above 1300 cm⁻¹, of the atoms around the reacting bonds alone. Where a molecule has no bound empty level, its LUMO is a state of its box. A d band's centre is taken from 10 eV below the Fermi level to 5 eV above. The dipole is the whole cell's, and is positive where its positive end is on top.", "in_order": [{"state": "the surface before the step", "is": "a minimum", "bonded_neighbours_Å": {"Mo49": "10 Mo at 2.65 to 3.15", "Mo50": "10 Mo at 2.65 to 3.15"}, "bader_charges_e": {"Mo49": -0.07, "Mo50": -0.07}, "work_function_eV": 4.74, "d_band_centres_from_the_fermi_level_eV": {"Mo49": -0.34, "Mo50": -0.34}, "dipole_e_Å": 0.08}, {"state": "the arriving gas", "is": "a molecule of CH₃F", "lengths_Å": {"F69–C65": 1.39}, "stiff_vibrations_per_cm": [1481, 1491, 1491, 3025, 3110, 3112], "bonded_neighbours_Å": {"C65": "H67 1.09, H68 1.09, H66 1.09, F69 1.39", "F69": "C65 1.39"}, "bader_charges_e": {"C65": 0.62, "F69": -0.67}, "homo_lumo_gap_eV": {"r²SCAN+rVV10": 8.36}}, {"state": "the path's start", "is": "a minimum", "energy_eV": -0.46, "lengths_Å": {"F69–C65": 1.42, "Mo49–F69": 2.38, "Mo50–C65": 3.84}, "stiff_vibrations_per_cm": [1456, 1468, 1472, 3041, 3135, 3157], "bonded_neighbours_Å": {"Mo49": "F69 2.38, 10 Mo at 2.70 to 3.16", "Mo50": "10 Mo at 2.63 to 3.17", "C65": "H68 1.09, H67 1.09, H66 1.09, F69 1.42", "F69": "C65 1.42, Mo49 2.38"}, "bader_charges_e": {"Mo49": 0.12, "Mo50": -0.08, "C65": 0.51, "F69": -0.7, "sum over the atoms from the gas": -0.05}, "work_function_eV": 4.07, "dipole_e_Å": 0.49}, {"state": "the saddle", "is": "a saddle", "energy_eV": 0.41, "lengths_Å": {"F69–C65": 1.81, "Mo49–F69": 2.12, "Mo50–C65": 2.33}, "imaginary_wavenumber_per_cm": 540, "stiff_vibrations_per_cm": [1395, 1479, 2636, 2864, 3213], "bonded_neighbours_Å": {"Mo49": "F69 2.12, 10 Mo at 2.68 to 3.20", "Mo50": "H67 2.06, H66 2.16, C65 2.33, 10 Mo at 2.70 to 3.19", "C65": "H68 1.08, H66 1.11, H67 1.12, Mo50 2.33", "F69": "Mo49 2.12"}, "bader_charges_e": {"Mo49": 0.28, "Mo50": 0.09, "C65": -0.09, "F69": -0.64, "sum over the atoms from the gas": -0.48}, "work_function_eV": 4.38, "dipole_e_Å": 0.29, "other_bonds_since_the_reactants": "Mo50–H66 and Mo50–H67 formed"}, {"state": "the path's end", "is": "a minimum", "energy_eV": -2.93, "lengths_Å": {"F69–C65": 3.62, "Mo49–F69": 2.38, "Mo50–C65": 2.28}, "stiff_vibrations_per_cm": [1320, 1363, 2737, 2872, 2908], "bonded_neighbours_Å": {"Mo49": "F69 2.38, C65 2.46, 10 Mo at 2.65 to 3.19", "Mo50": "C65 2.28, 10 Mo at 2.67 to 3.16", "C65": "H66 1.11, H68 1.11, H67 1.12, Mo50 2.28, Mo54 2.44, Mo49 2.46", "F69": "Mo52 2.12, Mo64 2.26, Mo49 2.38"}, "bader_charges_e": {"Mo49": 0.29, "Mo50": 0.21, "C65": -0.55, "F69": -0.75, "sum over the atoms from the gas": -1.28}, "work_function_eV": 4.46, "dipole_e_Å": 0.24, "other_bonds_since_the_reactants": "Mo49–C65, Mo52–F69, Mo54–C65 and Mo64–F69 formed"}]}, "structures": {"about": "Positions in Å of the reacting groups and the atoms that hold them, with the vacuum along +z. The minima and saddles are r²SCAN+rVV10's. The slab is periodic in its plane, so two bonded atoms may be printed a cell apart.", "the path's start": "Mo49 3.63 5.14 12.66; Mo50 2.72 7.72 12.57; Mo52 4.54 2.55 12.57; Mo54 5.45 7.71 12.58; Mo64 1.81 2.56 12.58; C65 3.62 6.13 15.94; H66 2.77 6.77 15.71; H67 4.56 6.65 15.80; H68 3.54 5.70 16.94; F69 3.60 5.04 15.03", "the saddle": "Mo49 3.67 5.11 12.70; Mo50 2.70 7.72 12.69; Mo52 4.53 2.57 12.59; Mo54 5.49 7.73 12.54; Mo64 1.81 2.55 12.58; C65 2.90 7.19 14.95; H66 1.85 7.14 14.58; H67 3.68 7.85 14.50; H68 2.98 7.19 16.02; F69 3.46 5.48 14.77", "the path's end": "Mo49 3.64 5.20 12.63; Mo50 2.70 7.70 12.63; Mo52 4.61 2.53 12.62; Mo54 5.45 7.67 12.63; Mo64 1.78 2.61 12.63; C65 3.93 6.91 14.38; H66 3.16 7.48 14.93; H67 4.90 7.33 14.74; H68 3.90 5.89 14.83; F69 3.33 3.35 14.10"}, "notes_on_the_results": {"doubts": ["The program warned of the electronic state or energy of the path's start (density in vacuum)."]}, "run_times": ["search for the step's paths with the learned potential PET-MAD and D3(BJ) (69 atoms): 886 s on 16 vCPUs (AMD EPYC).", "starts for a second search with the learned potential PET-MAD and D3(BJ) (69 atoms): 181 s on 8 vCPUs (AMD EPYC).", "searches for saddles and their ends with a learned potential, and not DFT (69 atoms): 171 s on one shared H100.", "r²SCAN+rVV10 relaxation, with the learned potential PET-MAD choosing the steps, 6 runs (64 to 69 atoms): 165 to 414 s each on 16 vCPUs (AMD EPYC, AMD EPYC 9755).", "r²SCAN+rVV10 single point, with a search for lower electronic states, 9 runs (64 to 69 atoms): 752 to 1,654 s each on 16 vCPUs (AMD EPYC, AMD EPYC 9755, Intel Xeon, Intel Xeon 6975P-C).", "r²SCAN+rVV10 relaxation of a molecule in the DFT code, with the learned potential PET-MAD choosing the steps (5 atoms): 12 s on 8 vCPUs (AMD EPYC).", "r²SCAN+rVV10 single point of a molecule in the DFT code, with a search for lower electronic states (5 atoms): 22 s on 8 vCPUs (AMD EPYC).", "r²SCAN+rVV10 search for saddles and their ends in the DFT code, with the learned potential PET-MAD choosing the steps (69 atoms): 3,881 s on 16 vCPUs (AMD EPYC).", "rev-vdW-DF2 single point, with a search for lower electronic states, 2 runs (64 to 69 atoms): 377 to 615 s each on 16 vCPUs (AMD EPYC, AMD EPYC 9755).", "RPBE single point, with a search for lower electronic states, 2 runs (64 to 69 atoms): 401 to 430 s each on 16 vCPUs (AMD EPYC, Intel Xeon 6975P-C).", "rev-vdW-DF2 single point of a molecule in the DFT code, with a search for lower electronic states (5 atoms): 15 s on 8 vCPUs (AMD EPYC).", "RPBE single point of a molecule in the DFT code, with a search for lower electronic states (5 atoms): 9 s on 8 vCPUs (AMD EPYC).", "rev-vdW-DF2 single points on 3 structures in the DFT code, with a search for lower electronic states (69 atoms): 1,168 s on 16 vCPUs (AMD EPYC).", "RPBE single points on 3 structures in the DFT code, with a search for lower electronic states (69 atoms): 1,112 s on 16 vCPUs (AMD EPYC).", "r²SCAN+rVV10 force constants by finite differences in the DFT code, 4 runs (64 to 69 atoms): 445 to 2,770 s each on 16 vCPUs (AMD EPYC, Intel Xeon).", "r²SCAN+rVV10 force constants by finite differences in the DFT code (5 atoms): 70 s on 8 vCPUs (AMD EPYC)."]}